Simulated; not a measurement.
{"formula": "C3H4BN2Cl3", "space_group": "P-1", "property": "refractive index and optical absorption", "method": {"name": "r²SCAN+rVV10 by independent particles, moved to HSE06's gap, without excitons, local fields, phonons or spin–orbit coupling", "program": "dft", "known_error": "In our tests on three crystals of molecules or rare-gas atoms the refractive index was 6 to 9% too high, partly because their relaxed cells are denser than the measured ones."}, "notes": ["Local fields, which are strong in a molecule or a molecular ion, would lower the index most along its bonds, and can halve the birefringence.", "The onsets rest on HSE06's gap, which is too narrow in such crystals, and leave out excitons, which lower a real edge and so take back much of that error, or reverse it. In our two tests, that gap lay 0.3 and 0.4 eV above the measured edge of absorption.", "Coordinates of k are in the reciprocal axes of the conventional cell.", "The remaining notes are on the crystal's structure and ground state.", "In a crystal of molecules, the gap in r²SCAN+rVV10 was typically 35 to 45% narrower than by G₀W₀ in our tests."], "structure": {"cell": {"a": 5.986, "b": 7.166, "c": 8.467, "alpha": 84.48, "beta": 80.77, "gamma": 71.25}, "sites": [["C", "2i", 0.0252, 0.1388, 0.3188], ["C", "2i", 0.0538, 0.6624, 0.6693], ["C", "2i", 0.3006, 0.74, 0.7969], ["H", "2i", 0.0198, 0.4324, 0.382], ["H", "2i", 0.1263, 0.0414, 0.7898], ["H", "2i", 0.1768, 0.0269, 0.3588], ["H", "2i", 0.4476, 0.7313, 0.8589], ["B", "2i", 0.402, 0.3688, 0.7608], ["N", "2i", 0.1318, 0.9051, 0.7619], ["N", "2i", 0.2573, 0.5884, 0.7419], ["Cl", "2i", 0.2551, 0.251, 0.9363], ["Cl", "2i", 0.2942, 0.6513, 0.2042], ["Cl", "2i", 0.4097, 0.2437, 0.5769]], "relaxed_in": "r²SCAN+rVV10", "starting_structure": "a measured one from the Crystallography Open Database"}, "values": {"refractive_index_at_long_wavelengths": 1.71, "electronic_permittivity": 2.92, "refractive_index_at_589_nm": 1.73, "refractive_index_at_589_nm_by_polarisation": {"at 40° from c": 1.63, "at 36° from b": 1.76, "at 36° from a": 1.8}, "birefringence_at_long_wavelengths": 0.159, "birefringence_at_589_nm": 0.171, "abbe_number": 43, "onset_of_direct_absorption_at_1_per_μm_eV": 5.82, "onset_above_band_gap_eV": 0.13, "onset_of_direct_absorption_at_10_per_μm_eV": 5.88, "direct_absorption_at_589_nm_per_μm": 0, "efficiency_of_an_ideal_solar_cell_0.5_μm_thick_by_direct_absorption_percent": 0.0}, "ground_state": {"method": "r²SCAN+rVV10", "program": "dft", "energy_above_hull_meV_per_atom": 143, "magnetic_order": "none"}, "notes_on_the_results": {"notes": ["Every transition is moved up by 0.92 eV, which makes the least direct gap 5.80 eV, as in HSE06. The band gap in HSE06 is 5.69 eV, and without phonons nothing is absorbed between the two.", "The transition across r²SCAN+rVV10's least direct gap, at the zone-boundary point k = (0.5, 0, 0), is forbidden or nearly so: its Kane energy 2|p|²/m is under 0.01 eV. The first transition at that point whose mean Kane energy is 1 eV or more lies 0.17 eV higher. But absorption is strong just above that gap, so the transition across the least direct gap doesn't describe the edge.", "Some polarisation reaches 1 per μm at 5.81 eV, and at 6.03 eV all of them do, a spread of 0.22 eV. The first polarisation lies at 17° from a and the last at 34° from b, 76° apart.", "Up to 13 eV, the mean ε₂, smoothed by 0.1 eV, has 5 peaks, of which the lowest in energy and the most prominent are 2.2 at 6.1 eV, 2.9 at 6.8 eV, 2.3 at 7.3 eV and 4.9 at 11.9 eV."]}, "run_times": {"this_property": ["HSE06 single point with band energies (26 atoms, 18 k-points, bands at 6 k-points): 13 s on 16 vCPUs (AMD EPYC).", "r²SCAN+rVV10 single point with independent-particle optics (26 atoms, 60 k-points, 125 bands, k·p interpolation between the k-points): 26 s on 16 vCPUs (AMD EPYC).", "r²SCAN+rVV10 single point with independent-particle optics (26 atoms, 60 k-points, 1 k-point for the optics, 48 empty bands): 18 s on 16 vCPUs (AMD EPYC).", "Together these used 15 vCPU-minutes."]}}